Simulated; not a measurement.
{"formula": "Li3AlF6", "space_group": "Pna2_1", "property": "point defect", "of": {"defect": "F vacancy", "site": ["F", "4a", 0.0279, 0.0971, 0.6445]}, "method": {"name": "HSE06 supercell at one k-point, with the atoms held where r²SCAN left them after a search in PBEsol, and corrected for its size", "program": "VASP 6.6.1, with our DFT code for the band gap and the permittivities, and pydefect 0.10.1 for the correction", "known_error": "Seven anion vacancies' levels were 0.5 eV from measured ones on average."}, "notes": ["The remaining notes are on the crystal's structure and ground state.", "The gap of a halide in r²SCAN is typically 25 to 35% too narrow, by our tests."], "caution": "Some of these results are doubtful; see the notes after them.", "values": {"host_band_gap_eV": 10.7, "stable_charges": [1, 0, -1], "transition_levels": [{"charges": "+1/0", "above_valence_band_eV": 7.63, "below_conduction_band_eV": 3.07}, {"charges": "0/-1", "above_valence_band_eV": 8.32, "below_conduction_band_eV": 2.38}]}, "structure": {"cell": {"a": 9.433, "b": 8.188, "c": 4.853}, "sites": [["Li", "4a", 0.1041, 0.0474, 0], ["Li", "4a", 0.1253, 0.6452, 0.4892], ["Li", "4a", 0.1464, 0.4517, 0.994], ["Al", "4a", 0.1285, 0.2597, 0.496], ["F", "4a", 0.0127, 0.4101, 0.6645], ["F", "4a", 0.0241, 0.257, 0.1847], ["F", "4a", 0.0279, 0.0971, 0.6445], ["F", "4a", 0.2255, 0.4334, 0.356], ["F", "4a", 0.237, 0.2659, 0.8009], ["F", "4a", 0.2458, 0.1173, 0.3221]], "relaxed_in": "r²SCAN", "starting_structure": "a calculated one from the Materials Project"}, "ground_state": {"method": "r²SCAN", "program": "our DFT code", "energy_above_hull_meV_per_atom": 0, "magnetic_order": "none"}, "notes_on_the_results": {"notes": ["Charges from +1 to −1 were calculated, in a supercell of 80 atoms whose images lie 9.5 Å apart. There, at one mean-value k-point, away from Γ, VASP relaxed nine defect structures with PBEsol, and then, with r²SCAN, the best at each charge that the defect held. A relaxation stops, often at its first step in the second functional, once it is predicted to gain under 4 meV more in the first or 8 meV in the second, and that gain is counted. One that runs out of steps may have up to 50 meV left. The size correction (after Kumagai and Oba) uses a static permittivity of 6.8 to 7.7 by axis. Of three sites it is on the one that is lowest at a charge of +1, by 0.00 and 0.03 eV in PBEsol. Its other charges were started only there, and on another site its levels may differ. Of the six sites that F has, only three were calculated.", "VASP then ran HSE06 on three of the defect's structures and on the perfect cell, with the atoms held. Those are the states that were stable in r²SCAN or might become so, and the hybrid hasn't tested any other charge. The valence-band top is the perfect cell's highest level, moved by r²SCAN's step from its k-point to the true top, and the gap of 10.7 eV is HSE06's by our DFT code.", "As the Fermi level rises through the gap, the defect's charge goes from +1 to 0, then −1. (+1/0) lies 7.63 eV above the valence-band top and 3.07 eV below the conduction-band bottom. (0/−1) lies 8.32 eV above the valence-band top and 2.38 eV below the conduction-band bottom.", "Counting from the valence-band top, the study from r²SCAN's energies, in the same gap, has (+1/0) at 7.52 eV; (0/−1) at 8.44 eV.", "At a charge of +1, its nearest Al (at first 1.79 Å away) moves about 0.25 Å outwards, and its 2 nearest Li (at first 1.86 to 1.91 Å away) move about 0.35 Å outwards. At a charge of 0, with one unpaired electron and 41% of the atoms' spin on one Al, its nearest Al (at first 1.79 Å away) moves about 0.05 Å inwards, and its 2 nearest Li (at first 1.86 to 1.91 Å away) move about 0.05 Å outwards. At a charge of −1, its nearest Al (at first 1.79 Å away) moves about 0.3 Å inwards, and its 2 nearest Li (at first 1.86 to 1.91 Å away) move about 0.15 Å inwards.", "HSE06 often makes so wide a gap too narrow, by a few tenths of an eV or, in the widest, by over 2 eV, so levels may lie further from one edge or both than is given, and one just inside the true gap may be missed.", "Another form of this crystal is 2 meV per atom lower, so this one may be unstable to a distortion that this supercell can't hold."]}, "run_times": {"this_property": ["Our DFT code, r²SCAN single point (40 atoms, 45 k-points): 24 s on 4 vCPUs (Intel Xeon).", "Our DFT code, HSE06 single point (40 atoms, 16 k-points): 1.8 min on 16 vCPUs (AMD EPYC).", "Our DFT code, r²SCAN single point with band energies (40 atoms, 54 k-points, bands at 4 k-points): 10 s on 16 vCPUs (AMD EPYC).", "Our DFT code, r²SCAN DFPT Γ-point phonons, permittivity and Born charges with their ground state (40 atoms, 45 k-points, further k-points of its own for the field's response): 2.6 min on 16 vCPUs (AMD EPYC).", "pydefect, finite-size charge corrections, 10 runs: 2 to 4 s each on 4 vCPUs (AMD EPYC), summing to 27 s.", "Its runs, timed or not, include those on the perfect crystal, and the semilocal search for the defect's structures."]}}